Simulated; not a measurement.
{"formula": "LiPd2O4", "space_group": "Imma", "property": "altermagnetism and spin splitting", "method": {"name": "r²SCAN", "program": "dft", "known_error": "Its classing of a given order agreed with a second analysis for all 137 antiferromagnets in our tests, so it is as sure as the calculated order and structure."}, "notes": ["The remaining notes are on the crystal's structure and ground state.", "r²SCAN can choose the wrong magnetic order, or give one to a crystal that really has none."], "caution": "The crystal's structure or ground state is in some doubt; see the notes after the results.", "values": {"is_altermagnet": false, "largest_spin_moment_within_a_sphere_μB": 0.52, "best_other_order_less_best_altermagnet_meV_per_magnetic_atom": -16}, "structure": {"cell": {"a": 5.935, "b": 5.987, "c": 8.995}, "sites": [["Li", "4e", 0, 0.25, 0.6398], ["Pd", "4a", 0, 0, 0], ["Pd", "4c", 0.25, 0.25, 0.25], ["O", "8h", 0, 0.0228, 0.2224], ["O", "8i", 0.2255, 0.25, 0.9954]], "relaxed_in": "r²SCAN", "starting_structure": "a calculated one from the Alexandria database"}, "ground_state": {"method": "r²SCAN", "program": "dft", "energy_above_hull_meV_per_atom": 37, "magnetic_order": "antiferromagnetic"}, "notes_on_the_results": {"notes": ["In the calculated order, spins are parallel out to 2.97 Å, and opposed in all of the Pd2–Pd2 pairs at 5.40 Å and in none at 5.93 Å. An element's sites are numbered as they come in the structure. The real crystal's pattern can be another.", "It isn't an altermagnet, since a translation takes one spin's atoms to the other's, which makes the two spins' bands the same at every k-point. Of the orders that were searched, the best altermagnet lies 16 meV per magnetic atom higher. That compares the best order of each sort on the structure and k-points of the search's rougher runs, and so leaves out what each gains by relaxing.", "The remaining notes are on the crystal's structure and ground state.", "Without a U, the gap in r²SCAN of a compound with moments on an open d shell can be several times too narrow."]}}